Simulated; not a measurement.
{"formula": "LaGdS2", "space_group": "R-3m", "property": "Mössbauer parameters", "of": {"nucleus": "155Gd"}, "method": {"name": "r²SCAN", "program": "dft", "known_error": "In our tests its isomer shifts missed 17 measured ones by 0.02 mm/s on average, of a range of 0.7."}, "notes": ["The parameters are for atoms at rest. Velocities are for the γ ray of 86.5 keV. The coupling is eQVzz, for the ground level's tabulated quadrupole moment Q of +1270 mb (Stone, IAEA, INDC(NDS)-0833, 2021).", "The isomer shift is against a source in SmPd₃, from the density at the nucleus by a straight line that is fitted to the measured shifts of 17 sites. Thirteen of those sites are in closely related silicides, and none is in an oxide. In our tests on three metals, Vzz was 0.4 to 1.6 times the measured one.", "Spin–orbit coupling is left out, which can move the gradients at and beside Gd. In our tests it moved some heavy elements' by next to nothing, and Bi's in Bi₂Se₃ by over half.", "The gradients are those of the magnetic state, whose order, uneven filling of the orbitals or slight distortion can give a site a gradient or an asymmetry that the structure's symmetry forbids.", "The remaining notes are on the crystal's structure and ground state.", "r²SCAN can choose the wrong magnetic order in a metal."], "structure": {"cell": {"a": 4.043, "c": 20.035}, "sites": [["La", "3a", 0, 0, 0], ["Gd", "3b", 0, 0, 0.5], ["S", "6c", 0, 0, 0.2442]], "relaxed_in": "r²SCAN", "starting_structure": "a guess, made by putting other elements into another crystal's structure, and relaxing or resizing it with learned potentials"}, "values": {"sites": {"Gd": {"isomer_shift_mm_per_s": 0.69, "quadrupole_coupling_mm_per_s": 0.53, "Vzz_1e21_V_per_m2": 1.21, "asymmetry": 0.23, "Vzz_axis": "along c"}}}, "ground_state": {"method": "r²SCAN", "program": "dft", "energy_above_hull_meV_per_atom": 6, "magnetic_order": "antiferromagnetic"}, "notes_on_the_results": {"notes": ["No hyperfine field is given, since in our tests at Eu and Gd its contact part was 3 to 8 times the whole measured field."]}, "run_times": {"this_property": ["r²SCAN single point with electric field gradients, 2 runs (8 atoms, spin-polarised): 44 s (960 k-points) and 76 s (2,000 k-points) on 16 vCPUs (Intel Xeon)."]}}